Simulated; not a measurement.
{"formula": "Sc8Fe2Ga", "space_group": "C2/m", "property": "electric field gradients and quadrupole couplings", "method": {"name": "r²SCAN", "program": "dft", "known_error": "In our tests on 74 crystals, none a known magnet or with a U, 83 quadrupole couplings lay typically 10% from the measured ones, but small ones can be far off, and in four salts with nearly degenerate d orbitals Fe's Mössbauer splittings were mostly 1.6 to 3 times too large."}, "notes": ["The gradients are for atoms at rest. Vzz is the tensor's principal value of largest size. A coupling is the size of eQVzz/h, for the isotope's tabulated quadrupole moment Q (Stone, IAEA, INDC(NDS)-0833, 2021). A site's number counts its element's sites in the structure's order.", "The gradients are those of the magnetic state, whose order, uneven filling of the orbitals or slight distortion can give a site a gradient or an asymmetry that the structure's symmetry forbids. Where it makes a site's atoms differ, the largest is given. An NQR line leaves out the hyperfine field of that order, which would split it.", "The remaining notes are on the crystal's structure and ground state.", "r²SCAN puts the magnetic metals Cr, Fe and Co too low in energy beside many of their compounds, so one that has been made can seem unstable, most of all where that element is among its competing phases.", "r²SCAN can give a metal moments that are too large, or that the real one lacks, and can choose the wrong order."], "caution": "Some of these results are doubtful; see the notes after them.", "structure": {"cell": {"a": 8.138, "b": 12.235, "c": 4.861, "beta": 105.71}, "sites": [["Sc", "4g", 0, 0.2384, 0], ["Sc", "4i", 0.3786, 0, 0.1923], ["Sc", "8j", 0.1983, 0.1335, 0.5871], ["Fe", "4h", 0, 0.3155, 0.5], ["Ga", "2a", 0, 0, 0]], "relaxed_in": "r²SCAN", "starting_structure": "a calculated one from the Alexandria database"}, "values": {"sites": {"Sc1": {"Vzz_1e21_V_per_m2": 3.98, "asymmetry": 0.47, "isotope": "45Sc", "quadrupole_coupling_size_MHz": 21.2, "highest_NQR_line_MHz": 4.44}, "Sc2": {"Vzz_1e21_V_per_m2": 3.64, "asymmetry": 0.23, "isotope": "45Sc", "quadrupole_coupling_size_MHz": 19.4, "highest_NQR_line_MHz": 4.13}, "Sc3": {"Vzz_1e21_V_per_m2": -3.76, "asymmetry": 0.82, "isotope": "45Sc", "quadrupole_coupling_size_MHz": 20.0, "highest_NQR_line_MHz": 3.98}, "Fe": {"Vzz_1e21_V_per_m2": 2.59, "asymmetry": 0.37}, "Ga": {"Vzz_1e21_V_per_m2": 4.91, "asymmetry": 0.32, "Vzz_axis": "along c", "isotope": "69Ga", "quadrupole_coupling_size_MHz": 20.3, "highest_NQR_line_MHz": 10.3}}}, "ground_state": {"method": "r²SCAN", "program": "dft", "energy_above_hull_meV_per_atom": 146, "magnetic_order": "antiferromagnetic"}, "notes_on_the_results": {"notes": ["By Löwdin's projections, Ga's p orbital along the axis of Vzz holds 1.01 electrons, and the two across it 1.08 each on average. These counts move charge from anions to cations, so they compare only between sites with like neighbours, and to about 0.03 electron. In our tests an imbalance of under 0.2 electron followed the gradient poorly.", "At Sc1, Sc2, Sc3 and Fe, a coarser mesh of k-points may change the gradient by up to a quarter, or by 0.04 × 10²¹ V/m² where it is small.", "Where the asymmetry is near 1, Vzz's sign and axis say little."]}, "run_times": {"this_property": ["r²SCAN single point with electric field gradients, 2 runs (22 atoms, spin-polarised): 2.5 min (192 k-points) and 5.0 min (486 k-points) on 16 vCPUs (Intel Xeon).", "r²SCAN single point (22 atoms, 192 k-points, spin-polarised): 3.3 min on 16 vCPUs (Intel Xeon).", "Together these used 2.9 vCPU-hours."]}}